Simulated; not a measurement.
{"formula": "La2Pd2Sn", "space_group": "Immm", "property": "relaxed structure and formation energy", "method": {"name": "r²SCAN", "program": "dft", "known_error": "On alloys and other crystals with few anions or none in our tests, it missed measured formation enthalpies by 0.05 eV per atom and volumes by 1.5% on average. Its competing phases and elements may have used any of our builds. Put on one zero, their energies agreed within 0.13 meV per atom in nine of ten, but about one magnetic run in fifty ended in another state."}, "notes": ["A learned potential took the relaxation's first steps, and DFT finished it. No distortion of lower symmetry was looked for, except any that an order of spins or orbitals brings, so the crystal may be unstable against one.", "The values with spin–orbit coupling rest on a further run, with no atom moved. All the others leave it out.", "The hull is built from a list of measured and predicted phases of these elements, in the same method. Most of those were relaxed by a learned potential and then loosely by DFT, which in a few left the potential's cell as it was.", "In our tests the cohesive energies of 22 transition metals missed by 0.4 eV per atom on average, and a compound carries its elements' errors in proportion.", "The states at the Fermi level are averaged over about 0.1 eV.", "The formation energy is relative to double hcp La, fcc Pd (ferromagnetic in r²SCAN, unlike the real metal; the moments lower that metal by about 10 meV per Pd atom) and grey Sn.", "r²SCAN puts grey tin, the reference for Sn, about 0.1 eV per atom too far below white tin, the metal (against the real difference in Mehl et al., arXiv:2010.07168). So a metal's formation energy can be about 0.1 eV too high for each Sn atom, as our fit to measured intermetallics also finds, with a wide scatter. That changes its energy above the hull only where elemental Sn is a competing phase."], "values": {"formation_energy_eV_per_atom": -0.956, "energy_above_hull_meV_per_atom": 0, "cohesive_energy_eV_per_atom": 4.82, "band_gap_eV": 0.0, "states_at_fermi_level_per_eV_per_atom": 0.3, "unenhanced_sommerfeld_coefficient_mJ_per_K2_per_mol_of_atoms": 0.71, "density_g_per_cm3": 8.28, "volume_Å3_per_atom": 24.45, "magnetic_order": "none", "formation_energy_with_spin_orbit_eV_per_atom": -0.955, "band_gap_with_spin_orbit_eV": 0.0, "states_at_fermi_level_with_spin_orbit_per_eV_per_atom": 0.3, "dimensions_of_bonding": 3, "is_polar": false, "nearest_neighbours_Å": {"Pd–Pd": 2.73, "Pd–Sn": 2.88, "La–Pd": 3.02}, "neighbours": {"La": "6 Pd (2 at 3.02 and 4 at 3.25 Å), 4 Sn (2 at 3.47 and 2 at 3.48 Å) and 5 La (1 at 3.50 and 4 at 3.91 Å)", "Pd": "2 Pd at 2.73 and 3.28 Å, 2 Sn at 2.88 Å and 6 La (2 at 3.02 and 4 at 3.25 Å)", "Sn": "4 Pd at 2.88 Å and 8 La (4 at 3.47 and 4 at 3.48 Å)"}, "lowest_mixture_of_other_formulas": [{"formula": "La3Pd5", "space_group": "Fdd2", "share_of_atoms": 0.4, "formation_energy_eV_per_atom": -0.879, "structure_is_by_analogy": true}, {"formula": "LaPdSn", "space_group": "P-62m", "share_of_atoms": 0.3, "formation_energy_eV_per_atom": -0.985, "structure_is_from": "the Materials Project"}, {"formula": "La3PdSn2", "space_group": "Pnma", "share_of_atoms": 0.3, "formation_energy_eV_per_atom": -0.939, "structure_is_from": "Alexandria"}], "energy_above_that_mixture_meV_per_atom": -27}, "structure": {"cell": {"a": 4.738, "b": 6.019, "c": 8.574}, "sites": [["La", "4i", 0, 0, 0.2959], ["Pd", "4g", 0, 0.2728, 0], ["Sn", "2b", 0, 0.5, 0.5]], "relaxed_in": "r²SCAN", "before_relaxation": {"source": "a calculated one from the Alexandria database", "space_group": "Immm", "cell": {"a": 4.741, "b": 6.048, "c": 8.6}, "sites": [["La", "4i", 0, 0, 0.2958], ["Pd", "4g", 0, 0.2735, 0], ["Sn", "2b", 0, 0.5, 0.5]]}}, "notes_on_the_results": {"notes": ["Another structure of this formula, one built by analogy with a form of Ce₂Pd₂Sn, in space group P4/mbm, lies 5 meV per atom above the crystal, which counts as a tie, and its volume is about 2% larger.", "No lower state came from starting with parallel spins.", "Its electrons could fill whole bands, but these overlap the next by at least 0.73 eV."]}, "run_times": {"relaxation_and_ground_state": ["The learned potential PET-MAD, first guess at the structure, which DFT may not use (5 atoms): 11 s on 4 vCPUs (AMD EPYC).", "r²SCAN single point, 5 runs (5 atoms): from 6 s (256 k-points, light settings) to 12 s (768 k-points) on 4 vCPUs (AMD EPYC), summing to 43 s.", "r²SCAN relaxation (5 atoms, 360 k-points, 5 steps): 14 s on 4 vCPUs (AMD EPYC).", "r²SCAN single point with band energies, 3 runs (5 atoms, 432 k-points): from 9 s (bands at 15 k-points) to 11 s (bands at 23 k-points) on 4 vCPUs (AMD EPYC), summing to 31 s.", "r²SCAN single point with band energies (5 atoms, 432 k-points, bands at 1,027 k-points): 12 s on 16 vCPUs (AMD EPYC).", "r²SCAN single point with density of states (5 atoms, 180 k-points, 1,440-point k-mesh for the density of states): 14 s on 4 vCPUs (AMD EPYC).", "r²SCAN+SOC single point with density of states (5 atoms, 180 k-points, 1,440-point k-mesh for the density of states): 12 s on 16 vCPUs (AMD EPYC).", "Together these used 14 vCPU-minutes."]}}